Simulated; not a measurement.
{"formula": "Hf3Fe2Pd", "space_group": "P4/mmm", "property": "optical response and colour of a metal", "method": {"name": "r²SCAN", "program": "our DFT code", "known_error": "In our tests on 21 metals, its reflectance near 633 nm missed the measured one by 4 percentage points in the median, but by 19 to 28 in copper, TiN and AuAl₂, and in an earlier test by 38 in VN."}, "notes": ["The spectrum is that of independent particles, without local fields or spin–orbit coupling. The free electrons' damping isn't calculated, but taken as 0.1 eV. The transitions between bands are smeared by 0.1 eV, and their lifetimes, which would smooth peaks and dips, are left out.", "A reflectance is a flat surface's at normal incidence, and the colour is that of its mirror reflection in daylight. They and ε are means over polarisations. The film is free-standing and has that mean ε, and the sunlight is AM1.5G. The sphere is far smaller than the wavelength, and a value for a range is a mean over photon energy.", "These are the figures of the magnetic order that is given, and can change much with that order. The plasma energy and colour can be far off if the moments are false.", "The lowest plasmon is taken as the first energy at which ε₁ rises through zero with an ε₂ under 2, or under 5 if that zero is sharp. The strongest peak of energy loss can lie far higher. Over 8 eV ε₁ often grazes zero, so the plasmon can be many eV wide, and another zero could have counted. Its energy hasn't been tested against measurement.", "The remaining notes are on the crystal's structure and ground state.", "r²SCAN puts the magnetic metals Cr, Fe and Co too low in energy beside many of their compounds, so one that has been made can seem unstable, most of all where that element is among its competing phases.", "r²SCAN can give a metal moments that are too large, or that the real one lacks, and can choose the wrong order."], "structure": {"cell": {"a": 3.202, "c": 9.686}, "sites": [["Hf", "1a", 0, 0, 0], ["Hf", "2g", 0, 0, 0.3187], ["Fe", "2h", 0.5, 0.5, 0.1677], ["Pd", "1d", 0.5, 0.5, 0.5]], "relaxed_in": "r²SCAN", "starting_structure": "a calculated one from the Alexandria database"}, "values": {"unscreened_plasma_energy_of_free_electrons_eV": 4.78, "least_unscreened_plasma_energy_over_polarisations_eV": 4.49, "polarisation_of_plasmon_and_onset": "none, as they are those of the mean ε", "lowest_plasmon_eV": 13.74, "interband_onset_eV": null, "reflectance_percent": {"450 nm": 48, "550 nm": 48, "633 nm": 47, "650 nm": 47}, "permittivity_at_633_nm": {"ε1": 3.6, "ε2": 16}, "interband_ε2": {"0.5 eV": 34, "0.75 eV": 23, "1 eV": 24, "1.25 eV": 23, "1.5 eV": 23, "2 eV": 16, "3 eV": 14, "5 eV": 11}, "colour_CIELAB": {"L*": 75, "a*": 0, "b*": 0, "C*": 1}, "sunlight_absorbed_by_an_opaque_piece_percent": 45, "daylight_through_a_10_nm_film_percent": 26, "width_of_hyperbolic_range_eV": 0.0, "absorption_of_a_small_sphere_in_water_um2_per_um3": {"400 to 700 nm": 14, "700 to 1350 nm": 6.4}, "mean_interband_ε2_from_800_to_2500_nm": 24}, "ground_state": {"method": "r²SCAN", "program": "our DFT code", "energy_above_hull_meV_per_atom": 64, "magnetic_order": "ferromagnetic"}, "repeats": [{"of": "a metal's optical spectrum", "report": ["Where the record gives no value, any figure that this repeat has for it isn't a value either.", "Optical spectrum by independent particles, in VASP with r²SCAN, on the structure that r²SCAN relaxed in our DFT code, without local fields or spin–orbit coupling. It takes from our DFT code what the highest bands add to ε₁. The free electrons' damping isn't calculated, but taken as 0.1 eV. VASP smears the transitions by 0.25 eV, against 0.1 in our DFT code, so more of the lowest ones' absorption can show at 0.5 eV.", "Its atoms' moments differ from our DFT code's by up to 3.0 μB, so it may be in another magnetic state. Its values are judged all the same.", "The free electrons' plasma energy is 4.75 eV (5.0 across c and 4.3 along c). The plasmon is given for light polarised across c, where the crystal conducts best. That polarisation's ε₁ first rises through zero at 1.83 eV, but with an ε₂ of 18 that is too damped to count as a plasmon. The lowest zero that is sharp, or has little loss, is the plasmon at 15.89 eV.", "The transitions between bands give a mean ε₂ of 46 at 0.5 eV, 25 at 1 eV, 16 at 2 eV, 14 at 3 eV and 11 at 5 eV. For light polarised across c, their ε₂ is already over 1 at 0.3 eV, the lowest energy that is looked at, so no onset is given. A clear window, in which it stays under 1 just above the plasmon, is looked for only where the plasmon lies under 5 eV.", "At 633 nm (1.96 eV) the mean ε is 2.3 + 17i, which carries no surface plasmon at this wavelength, so that the quality −ε₁/ε₂ counts as 0, and a flat surface reflects 48%, as a mean over polarisations. By axis it reflects 50% across c and 46% along c, a contrast of 4 points.", "It reflects 47% at 450 nm, 48% at 550 nm and 49% at 650 nm. In daylight that is a lightness L* of 75, with a* = 0 (red is positive and green negative) and b* = 1 (yellow is positive and blue negative), for a chroma of 1.", "An opaque piece absorbs 45% of sunlight (AM1.5G), and a free film 10 nm thick, with its ε averaged over directions, would pass 27% of daylight.", "A sphere of it in water, far smaller than the wavelength, has a cross-section for absorption, in μm² for each μm³, of 15 from 400 to 700 nm and 6.4 from 700 to 1350 nm, as means over photon energy. It has no strong, clear peak between 0.5 and 5 eV, but rises to 44 by 5 eV. The sphere's plasmon needs ε₁ near −3.5 and a small ε₂.", "From 800 to 2500 nm the transitions between bands give a mean ε₂ of 26. Within that range their ε₂ is 46 at 0.5 eV, 27 at 0.75 eV, 25 at 1 eV, 23 at 1.25 eV and 21 at 1.5 eV.", "From 3.74 eV to 4.00 eV, ε₁ is negative for one polarisation and positive for another, and that is the widest of several such stretches. But to count as hyperbolic it has to be larger in size than ε₂ in both, and no such range is 0.05 eV wide. Within that stretch it comes nearest at 3.90 eV, where ε is 0.40 + 13i across c and −0.35 + 13i along c.", "These values are from the mean of the spectra on several k-meshes, whose plasma energies are 4.7, 4.8 and 4.8 eV."]}], "notes_on_the_results": {"notes": ["The free electrons' plasma energy is 4.78 eV (4.9 across c and 4.5 along c). The mean ε₁ first rises through zero at 1.32 eV, but with an ε₂ of 24 that is too damped to count as a plasmon. The lowest zero that is sharp, or has little loss, is the plasmon at 13.74 eV.", "The mean ε₂ of the transitions between bands is already over 1 at 0.3 eV, the lowest energy that is looked at, so no onset is given. A clear window, in which it stays under 1 just above the plasmon, is looked for only where the plasmon lies under 5 eV.", "At 633 nm, depending on the polarisation, it reflects 48% across c and 45% along c, a contrast of 3 points.", "The absorption of a small sphere of it in water has no strong, clear peak between 0.5 and 5 eV, but rises to 42 μm² per μm³ by 5 eV. The sphere's plasmon needs ε₁ near −3.5 and a small ε₂.", "From 3.66 eV to 4.00 eV, ε₁ is negative for one polarisation and positive for another, and that is the widest of several such stretches. But to count as hyperbolic it has to be larger in size than ε₂ in both, and no such range is 0.05 eV wide. Within that stretch it comes nearest at 3.76 eV, where ε is 0.88 + 14i across c and −0.71 + 13i along c."]}, "run_times": {"this_property": ["Our DFT code, r²SCAN single point with independent-particle optics (6 atoms, 968 k-points, 484-point k-mesh for the optics, 128 bands, k·p interpolation between the k-points, spin-polarised): 2.3 min on 4 vCPUs (Intel Xeon)."]}}